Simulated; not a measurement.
{"formula": "Ti2FeNiSb2", "space_group": "R3m", "property": "lattice thermal conductivity", "of": {"temperature_K": 600}, "method": {"name": "the phonons' Boltzmann equation with three-phonon, four-phonon and isotope scattering, and wave-like tunnelling between branches, on forces from r²SCAN", "program": "The DFT code, phono3py 4.13 and FourPhonon 1.3, with our own scripts for the force constants", "known_error": "In our test of r²SCAN near 300 K on 44 crystals that are bonded in three dimensions, it lay typically 13% above single crystals' measured values and 50% above polycrystals', and one in ten was off by a factor of 2."}, "notes": ["The crystal is taken as perfectly ordered, and any mixing of its elements on one kind of site, as in a solid solution, would usually lower the conductivity, and greatly if their masses differ widely.", "The conductivity is a mean over directions, for the perfect lattice as it is at 0 K, whether or not that survives to this temperature.", "The force constants were fitted to the forces in 186 randomly displaced supercells, with Born charges found by perturbation theory with r²SCAN.", "The strongest bonds set the cubic forces' share, which says little of a loosely held atom.", "The carriers' medians are weighted by the heat that each mode carries, and that of the free path needn't be the product of the other two. These medians follow whichever modes still carry the heat, so more scattering can raise them.", "Branches are counted from the lowest at each wavevector.", "The phonons' mesh has 2,025 wavevectors, and a listed mode's share of the heat is that of all its equivalent wavevectors together. The modes nearest Γ also stand for the longer waves that the mesh misses, so their shares, and those of the lowest frequencies, depend on the mesh.", "Tunnelling between branches is in the conductivity, and is left out of the shares of the heat and of the medians.", "An element's sites are numbered in the order in which the structure lists them.", "Wavevectors q are in the reciprocal axes of the conventional cell.", "The values leave out spin–orbit coupling."], "caution": "The crystal's structure or ground state is in some doubt; see the notes after the results.", "values": {"conductivity_W_per_m_K": 8.1, "conductivity_by_axis_W_per_m_K": {"a": 8.2, "b": 8.2, "c": 8.1}, "isotopically_pure_conductivity_W_per_m_K": 8.2, "conductivity_in_100_nm_grains_W_per_m_K": 5.5, "frequency_below_which_heat_is_carried_in_100_nm_grains_cm-1": {"50%": 90, "90%": 157}, "percent_of_heat_by_the_lowest_three_branches_in_100_nm_grains": 73, "lattice_thermal_diffusivity_mm2_per_s": 3.4, "isochoric_heat_capacity_MJ_per_m3_K": 2.39, "heat_carriers": {"median_free_path_nm": 40, "median_speed_km_per_s": 3.1, "median_lifetime_ps": 11, "percent_of_heat_capacity_that_carries_half_the_heat": 1.6}, "frequency_below_which_heat_is_carried_cm-1": {"50%": 75, "90%": 140}, "percent_of_heat_by_frequency_cm-1": {"0 to 25": 5, "25 to 50": 21, "50 to 75": 25, "75 to 100": 21, "100 to 125": 14, "125 to 150": 6, "150 to 175": 2, "175 to 200": 0, "200 to 225": 1, "over 225": 4}, "percent_of_heat_by_branch": {"1": 26, "2": 26, "3": 28, "4": 5, "5": 6, "6": 3, "7 to 18": 5}, "modes_that_carry_the_most_heat": [{"branch": 3, "at": "q = (1/15, 0, 0)", "equivalent_wavevectors": 6, "frequency_cm-1": 36, "speed_km_per_s": 5.8, "lifetime_ps": 48, "percent_of_heat": 4.5}, {"branch": 3, "at": "q = (1/15, 1/15, 1/3)", "equivalent_wavevectors": 12, "frequency_cm-1": 69, "speed_km_per_s": 5.5, "lifetime_ps": 20, "percent_of_heat": 2.4}, {"branch": 1, "at": "q = (1/15, 0, 0)", "equivalent_wavevectors": 6, "frequency_cm-1": 20, "speed_km_per_s": 3.2, "lifetime_ps": 75, "percent_of_heat": 2.2}, {"branch": 3, "at": "q = (0, 1/15, 1/3)", "equivalent_wavevectors": 6, "frequency_cm-1": 47, "speed_km_per_s": 5.6, "lifetime_ps": 28, "percent_of_heat": 2.1}, {"branch": 3, "at": "q = (0, 0, 1/3)", "equivalent_wavevectors": 2, "frequency_cm-1": 32, "speed_km_per_s": 5.8, "lifetime_ps": 51, "percent_of_heat": 1.5}, {"branch": 3, "at": "q = (1/15, 0, 1/3)", "equivalent_wavevectors": 6, "frequency_cm-1": 49, "speed_km_per_s": 5.9, "lifetime_ps": 18, "percent_of_heat": 1.5}, {"branch": 2, "at": "q = (1/15, 0, 0)", "equivalent_wavevectors": 6, "frequency_cm-1": 21, "speed_km_per_s": 3.4, "lifetime_ps": 45, "percent_of_heat": 1.5}, {"branch": 3, "at": "q = (2/15, 0, 0)", "equivalent_wavevectors": 6, "frequency_cm-1": 70, "speed_km_per_s": 5.4, "lifetime_ps": 21, "percent_of_heat": 1.2}], "heat_capacity_weighted_anharmonic_linewidth_percent_of_frequency": 1.0, "cubic_forces_at_classical_thermal_displacements_percent_of_harmonic": 19, "four_phonon_percent_of_heat_carrying_phonons_scattering": 5, "tunnelling_percent_of_conductivity": 2}, "structure": {"cell": {"a": 4.176, "c": 20.228}, "sites": [["Ti", "3a", 0, 0, 0], ["Ti", "3a", 0, 0, 0.4927], ["Fe", "3a", 0, 0, 0.1182], ["Ni", "3a", 0, 0, 0.6221], ["Sb", "3a", 0, 0, 0.2447], ["Sb", "3a", 0, 0, 0.7483]], "relaxed_in": "r²SCAN", "starting_structure": "a calculated one from the Materials Project"}, "ground_state": {"method": "r²SCAN", "program": "dft", "energy_above_hull_meV_per_atom": 0, "magnetic_order": "none"}, "notes_on_the_results": {"notes": ["The conductivity would be 6% higher without four-phonon scattering, and 1% lower in the relaxation-time approximation.", "Our own correction for the longest sound waves, which phono3py's mesh samples poorly, gives 8% of the conductivity.", "The grains' walls are taken to scatter every phonon. The conductivity in grains includes 0.17 W/(m K) of tunnelling, which was calculated again with the walls' scattering added to the modes' widths.", "By the fitted force constants, the lowest optical mode at Γ is 125 cm⁻¹, moving the atoms mostly perpendicular to c, with 68% of its kinetic energy on Sb (37% on Sb1 and 32% on Sb2), 15% on Ni and 13% on Fe; and the lowest mode of the waves that double the cell, at q = (0, 0, 3/2), is 79 cm⁻¹, moving the atoms mostly perpendicular to c, with 54% of its kinetic energy on Sb (30% on Sb2 and 24% on Sb1), 17% on Ti (16% on Ti1), 17% on Ni and 12% on Fe. A mode can be low because its atoms are heavy, so these shares needn't show which atom is held most loosely.", "A separate calculation of its harmonic spectrum, by frozen waves, found no imaginary mode at its own wavevectors.", "The remaining notes are on the crystal's structure and ground state.", "Without spin–orbit coupling, a narrow gap in r²SCAN of a compound of Sb, Te, Hg or Tl can be too wide as well as too narrow."]}, "run_times": {"this_property": ["Drawing of randomly displaced supercells: 1 s on 4 vCPUs (Intel Xeon).", "r²SCAN single point, 186 runs: from 13 s (18 atoms, 16 k-points) to 46 s (30 atoms, 16 k-points) on 4 vCPUs (AMD EPYC), summing to 82 min.", "r²SCAN single point, 4 runs: from 15 s (18 atoms, 4×4×4 k-mesh) to 28 s (30 atoms, 48 k-points) on 16 vCPUs (AMD EPYC), summing to 86 s.", "r²SCAN DFPT permittivity and Born charges with their ground state (6 atoms, 256 k-points, further k-points of its own for the field's response): 11 s on 16 vCPUs (AMD EPYC).", "phono3py and FourPhonon, phonon Boltzmann transport with three-phonon scattering and randomly sampled four-phonon processes, after a fit of force constants to given forces (6 atoms, 2,025 three-phonon q-points): 3.1 min on 16 vCPUs (AMD EPYC).", "Together these used 6.7 vCPU-hours."]}}